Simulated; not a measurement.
{"formula": "YRhIrGa2", "space_group": "I-4m2", "property": "orbital make-up of the electronic states", "method": {"name": "r²SCAN, with Löwdin's projections of the states", "program": "our DFT code", "known_error": "In our tests on 61 crystals, our DFT code and VASP agreed within 0.05 eV on a centre and 1 point on a share nine times in ten, but another choice of orbitals often changes a share by 10 to 60% of itself, and typically moves a centre by 0.1 eV, or by 0.3 for an early metal's d and 0.7 for a metal's p."}, "notes": ["Our DFT code projects the states on free atoms' orbitals, made orthogonal by Löwdin's method, and our own script averages over energy, so counts and shares are approximate.", "A shell's centre is the mean energy of the middle 80% of its filled states, over all its element's atoms, and its marks are the means around their 10% and 90% points. Its count includes its share of the bonds, so a formally empty shell has one too.", "Energies are from the Fermi level, and states are counted down to −12 eV, or −17 for Y 4d, Ga 4s and Ga 4p. A shell may have gaps between its marks, so its centre is a mean and needn't be a level. Weight in a distant band can pull a mark far out, and the centre too.", "Densities of states are of both spins, and are converged to about 5%, except beside narrow peaks and in dips. Those at the Fermi level are averaged over about 0.1 eV, so beside a steep edge they take in its tail.", "The rest of the states lies in shells that aren't named, such as most elements' outer s, or in no orbital, as between the atoms. Most metals' empty p shells aren't projected on, so their neighbours' counts and shares take in part of that weight.", "The d shell of Y is wide enough to take in part of the neighbours' states, so its weight in the filled states and at the Fermi level can be too high.", "These states are calculated without spin–orbit coupling, which would split Ir 5d."], "values": {"filled_shells": {"Y 4d": {"electrons_per_atom": 1.8, "centre_eV": -2.67, "lower_mark_eV": -6.9, "upper_mark_eV": -0.3}, "Rh 4d": {"electrons_per_atom": 8.4, "centre_eV": -2.49, "lower_mark_eV": -4.5, "upper_mark_eV": -1.1}, "Ir 5d": {"electrons_per_atom": 8.0, "centre_eV": -2.68, "lower_mark_eV": -4.7, "upper_mark_eV": -1.1}, "Ga 4s": {"electrons_per_atom": 1.1, "centre_eV": -7.24, "lower_mark_eV": -9.0, "upper_mark_eV": -2.8}, "Ga 4p": {"electrons_per_atom": 2.3, "centre_eV": -3.18, "lower_mark_eV": -6.3, "upper_mark_eV": -0.7}}, "states_at_the_fermi_level_per_eV_per_atom": 0.4, "mean_states_per_eV_per_atom_in_ranges_from_the_fermi_level": {"−1.5 to 0 eV": 0.67, "−0.3 to 0 eV": 0.52, "0 to 0.3 eV": 0.38, "0 to 1.5 eV": 0.46}, "shares_at_the_fermi_level_percent": {"Ga 4p": 31, "Y 4d": 27, "Ir 5d": 16, "Rh 4d": 14, "Ga 4s": 4, "the rest": 8}, "states_at_the_fermi_level_per_eV_per_atom_of_its_element": {"Y 4d": 0.54, "Rh 4d": 0.28, "Ir 5d": 0.32, "Ga 4s": 0.039, "Ga 4p": 0.32}}, "structure": {"cell": {"a": 4.227, "c": 9.888}, "sites": [["Y", "2a", 0, 0, 0], ["Rh", "2c", 0, 0.5, 0.25], ["Ir", "2d", 0, 0.5, 0.75], ["Ga", "4e", 0, 0, 0.3744]], "relaxed_in": "r²SCAN", "starting_structure": "a calculated one from the Alexandria database"}, "ground_state": {"method": "r²SCAN", "program": "our DFT code", "energy_above_hull_meV_per_atom": 13, "magnetic_order": "none"}, "notes_on_the_results": {"notes": ["Within 1.5 eV of the Fermi level the density of states, per eV and atom and averaged over about 0.1 eV, is highest (1.28) at −1.20 eV. Within 1.5 eV of the Fermi level it is lowest (0.29) at −0.60 eV."]}, "run_times": {"this_property": ["Our DFT code, r²SCAN single point with density of states (5 atoms, 9×9×9 k-mesh, 17×17×17 k-mesh for the density of states): 55 s on 4 vCPUs (AMD EPYC)."]}}